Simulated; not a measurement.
{"formula": "Er3Ni6Ga2", "space_group": "Im-3m", "property": "phonon-limited electrical resistivity", "method": {"name": "Harmonic phonons and their coupling to the electrons by linear response in r²SCAN, without spin–orbit coupling, and then the Boltzmann equation, whose result our own script scales to the converged plasma energy", "program": "our DFT code", "known_error": "In our tests it gave 0.35 to 1.6 times the measured resistivities of 37 compounds, and typically 0.85 times, but no crystal in those tests has 4f moments."}, "notes": ["The mesh of phonons stands for a supercell 15 Å wide. The electrons' smearing of 0.4 eV, with which the phonons were calculated, can hide a weak charge-density wave. For the sums over the Fermi surface, the phonons and their coupling were interpolated onto a much denser mesh.", "The wire is a square one along an edge of the cubic cell, whose walls scatter every electron diffusely. Wires in other directions may differ: in our two tests on cubic metals, they gave up to 7% more in NiAl, and about twice as much in ReO₃.", "Spin fluctuations are left out, and if they are strong here they would add to the resistivity. The 4f moments of Er, which would scatter the carriers too, are left out.", "In our tests on 20 superconductors, λ in r²SCAN was typically 1.5 times the value inferred from experiment.", "The remaining notes are on the crystal's structure and ground state.", "Er is calculated as trivalent, with its 4f electrons held in the core, so their moment and levels are left out. Its PAW file is pslibrary's, regenerated with an added f projector that was set by agreement with VASP."], "values": {"resistivity_300K_microohm_cm": 88, "resistivity_rise_300K_percent_per_K": 0.36, "resistivity_77K_microohm_cm": 15, "resistivity_of_8nm_wire_along_best_of_three_axes_300K_microohm_cm": 130, "current_weighted_mean_free_path_300K_nm": 3.9, "drude_lifetime_300K_fs": 11, "electronic_thermal_conductivity_by_wiedemann_franz_300K_W_per_m_K": 8.3, "plasma_energy_eV": 2.2, "root_mean_square_fermi_speed_1e6_m_per_s": 0.22, "states_of_both_spins_at_fermi_level_per_eV_per_atom": 0.59, "electron_phonon_coupling_lambda": 0.44, "transport_electron_phonon_coupling": 0.4, "phonon_energy_below_which_half_of_the_transport_coupling_lies_meV": 15, "phonon_energy_below_which_half_of_the_resistivity_at_77K_lies_meV": 13}, "structure": {"cell": {"a": 8.77}, "sites": [["Er", "12e", 0.293, 0, 0], ["Ni", "24h", 0, 0.3364, 0.3364], ["Ga", "8c", 0.25, 0.25, 0.25]], "relaxed_in": "r²SCAN", "starting_structure": "a calculated one from the Materials Project"}, "ground_state": {"method": "r²SCAN", "program": "our DFT code", "energy_above_hull_meV_per_atom": 0, "magnetic_order_without_4f_moments": "none"}, "notes_on_the_results": {"notes": ["In μΩ cm, the resistivity is 1207 times the transport coupling, λ_tr, over the square of the plasma energy in eV, times 0.97 for how fully 300 K excites the phonons, and times 0.92 for the rest: the current favours the states that scatter least, and the bands change within kT of the Fermi level. The rise with temperature and the value at 77 K are by Ziman's formula, which at 77 K lay 10 to 80% above the full Boltzmann equation in our tests.", "The mean free path isn't scaled to the converged plasma energy, and its convergence with the mesh for the Fermi surface wasn't checked. With an eighth of the points on the mesh for the Fermi surface, the resistivity comes out 2% lower, and the wire's differs by 1%. The density of states on the mesh for the Fermi surface is 3% above the converged one, so λ is probably about as much too high. The figure that is given for the states at the Fermi level is the converged one, and not the mesh's. The phonons' own mesh wasn't refined."]}, "run_times": {"this_property": ["Our DFT code, r²SCAN single point, 2 runs (22 atoms): 9 s (3×3×3 k-mesh) and 40 s (7×7×7 k-mesh) on 4 vCPUs (Intel Xeon).", "Our DFT code, r²SCAN relaxation (22 atoms, 5×5×5 k-mesh, 2 steps): 8 s on 16 vCPUs (Intel Xeon).", "Our DFT code, r²SCAN DFPT electron–phonon coupling with its ground state, Boltzmann resistivity and Eliashberg equations (22 atoms, 4×4×4 k-mesh, 2×2×2 q-mesh, 12×12×12 fine k- and q-mesh): 45 min on 60 vCPUs (Intel Xeon).", "Together these used 45 vCPU-hours."]}}